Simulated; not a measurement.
{"formula": "Nb4GaC2N", "space_group": "P-6m2", "property": "Bader charges", "method": {"name": "r²SCAN, with Bader's analysis of the density", "program": "our DFT code", "known_error": "In our tests on over 100 crystals, our DFT code's and VASP's mean charges of an element differed by 0.01 e in the median, and by about 0.3 e at most, in perchlorates, where our DFT code's match a calculation with all the electrons."}, "notes": ["Sites are numbered by element in the order of the structure's list, and are given only where an element's atoms differ by 0.05 e or more.", "A Bader charge is not an oxidation state: in a salt it's usually smaller, and in an alloy it also counts how the atoms share the space.", "Our own script averages the atoms' charges, and gives any maximum of the density on a bond between two like atoms of a non-metal or metalloid to those atoms.", "Electrons between the atoms, as in an electride, count as an atom's unless the density has a maximum there."], "structure": {"cell": {"a": 3.145, "c": 12.058}, "sites": [["Nb", "2g", 0, 0, 0.3813], ["Nb", "2h", "1/3", "2/3", 0.1838], ["Ga", "1a", 0, 0, 0], ["C", "2i", "2/3", "1/3", 0.2792], ["N", "1d", "1/3", "2/3", 0.5]], "relaxed_in": "r²SCAN", "starting_structure": "a calculated one from the Open Quantum Materials Database"}, "values": {"mean_charges_e": {"Nb": 1.54, "Ga": -0.68, "C": -1.9, "N": -1.66}, "charges_of_unlike_sites_e": {"Nb1": 1.78, "Nb2": 1.3}, "mean_basin_volumes_Å3": {"Nb": 12.4, "Ga": 19.9, "C": 11.0, "N": 11.9}}, "ground_state": {"method": "r²SCAN", "program": "our DFT code", "energy_above_hull_meV_per_atom": 50, "magnetic_order": "none"}, "run_times": {"this_property": ["Our DFT code, r²SCAN single point with Bader charges (8 atoms, 1,024 k-points): 24 s on 4 vCPUs (AMD EPYC)."]}}